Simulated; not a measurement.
{"formula": "HoMoO4F", "space_group": "P2_1/c", "property": "dielectric response", "method": {"name": "r²SCAN perturbation theory, at 0 K", "program": "our DFT code", "known_error": "In our tests against measurements, in r²SCAN, electronic permittivities under 5, in transition metals' compounds, were typically 10% off (4 crystals), and static ones under 20 were 4% off (85, mostly measured at room temperature); in oxides with 4f in the core, three electronic ones were within 7% and four static ones under 30 were 1 to 22% off."}, "notes": ["The indices and the reflectance, at normal incidence, hold well below the gap and above the vibrations, and the polarisability is by Clausius and Mossotti's relation. A single permittivity is a mean over directions, and the single index and the reflectance follow from the mean electronic permittivity. The principal indices are listed lowest first, and the birefringence is their spread.", "Tensors have x along a and y in the plane of a and b, and a Born tensor is that of the atom at its site's listed position, with a row for each direction of the field. An element's sites are numbered in the structure's order.", "The listed frequencies are harmonic, at Γ and transverse, with each degenerate set given once. Stability away from Γ wasn't calculated.", "The remaining notes are on the crystal's structure and ground state.", "Ho is calculated as trivalent, with its 4f electrons held in the core, so their moment and levels are left out. Its PAW file is pslibrary's, regenerated with an added f projector that was set by agreement with VASP.", "The gap in r²SCAN is usually too narrow, but the 4f levels that are left out, above all Pr's and Tb's, can really lie inside a wide gap, and make the real one narrower still."], "values": {"static_permittivity": 9.88, "electronic_permittivity": 3.51, "ionic_permittivity": 6.37, "refractive_index": 1.87, "principal_refractive_indices": [1.854, 1.864, 1.903], "birefringence": 0.049, "reflectance_below_the_gap": 0.092, "electronic_polarisability_Å3_per_formula_unit": 10.5, "static_permittivity_tensor": [[10.4, 0, 1.2], [0, 8.83, 0], [1.2, 0, 10.5]], "electronic_permittivity_tensor": [[3.44, 0, -0.01], [0, 3.62, 0], [-0.01, 0, 3.47]], "born_charges_e": [{"site": "Ho", "mean": 4.43, "tensor": [[4.43, 0.01, -0.14], [0.51, 4.47, 0.04], [0.01, -0.05, 4.4]]}, {"site": "Mo", "mean": 4.35, "tensor": [[4.11, -0.04, 0.08], [-0.19, 4.63, 0.01], [-0.06, -0.16, 4.31]]}, {"site": "O1", "mean": -2.04, "tensor": [[-2.63, -1.13, 0.6], [-1.18, -1.86, 0.09], [0.64, 0.37, -1.62]]}, {"site": "O2", "mean": -1.59, "tensor": [[-1.83, -0.24, -1.32], [-0.13, -0.83, -0.04], [-1.27, -0.24, -2.11]]}, {"site": "O3", "mean": -1.83, "tensor": [[-0.9, -0.89, -0.07], [-0.86, -3.61, -0.59], [-0.13, -0.77, -0.99]]}, {"site": "O4", "mean": -1.99, "tensor": [[-1.83, 0.97, 0.69], [0.92, -1.73, -0.78], [0.59, -0.88, -2.41]]}, {"site": "F", "mean": -1.34, "tensor": [[-1.35, 0.19, 0.15], [0.25, -1.08, -0.05], [0.22, -0.01, -1.59]]}], "infrared_active_frequencies_cm-1": [49, 57, 105, 110, 117, 137, 144, 154, 160, 163, 171, 198, 208, 211, 232, 245, 247, 283, 289, 290, 316, 321, 342, 353, 367, 378, 385, 425, 427, 472, 477, 731, 732, 766, 818, 866, 919, 952, 960], "permittivity_that_each_adds": [0.01, 0.0, 0.06, 0.04, 0.48, 0.07, 0.92, 0.02, 1.3, 0.42, 0.43, 0.38, 0.03, 0.01, 0.23, 0.03, 0.08, 0.03, 0.17, 0.02, 0.06, 0.2, 0.01, 0.08, 0.07, 0.0, 0.02, 0.09, 0.01, 0.04, 0.05, 0.4, 0.0, 0.26, 0.04, 0.18, 0.1, 0.02, 0.03], "other_optical_frequencies_cm-1": [84, 94, 99, 104, 112, 123, 126, 127, 147, 150, 163, 166, 168, 179, 198, 211, 220, 236, 245, 245, 295, 295, 320, 320, 330, 350, 364, 379, 390, 398, 426, 427, 435, 440, 773, 773, 814, 822, 869, 946, 959, 995], "highest_polar_longitudinal_frequency_cm-1": 996}, "structure": {"cell": {"a": 5.178, "b": 12.224, "c": 6.613, "beta": 113.17}, "sites": [["Ho", "4e", 0.1387, 0.0509, 0.3005], ["Mo", "4e", 0.4222, 0.1435, 0.8709], ["O", "4e", 0.1914, 0.0652, 0.9622], ["O", "4e", 0.2613, 0.6536, 0.4051], ["O", "4e", 0.3081, 0.2226, 0.2942], ["O", "4e", 0.4968, 0.0691, 0.6633], ["F", "4e", 0.0436, 0.5985, 0.9623]], "relaxed_in": "r²SCAN", "starting_structure": "a calculated one from the Materials Project"}, "ground_state": {"method": "r²SCAN", "program": "our DFT code", "energy_above_hull_meV_per_atom": 0, "magnetic_order_without_4f_moments": "none"}, "notes_on_the_results": {"notes": ["Of the 6.37 that the ions add to the mean permittivity, 1.30 comes from the vibration at 160 cm⁻¹ (kinetic energy 37% Ho, 32% Mo and 25% O) and 0.92 from that at 144 cm⁻¹ (38% Ho, 35% O and 25% Mo). The lowest vibration that adds 0.1 or more is at 117 cm⁻¹ (49% F, 21% Ho, 17% Mo and 13% O), and adds 0.48. The polar vibrations' mean frequency, weighted by what each adds and taken over inverse squares, is 180 cm⁻¹.", "The lowest optical vibration's kinetic energy is 54% Ho, 26% Mo and 14% O, and the highest one's 86% O and 14% Mo.", "The structure's symmetry forbids piezoelectricity."]}, "run_times": {"this_property": ["Our DFT code, r²SCAN DFPT Γ-point phonons, permittivity and Born charges with their ground state (28 atoms, 24 k-points): 14 min on 16 vCPUs (AMD EPYC)."]}}